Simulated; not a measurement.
{"formula": "BaY2ZnO5", "space_group": "Pnma", "property": "relaxed structure and ground state", "method": {"name": "HSEsol", "program": "dft", "in_general": "The crystal is relaxed with density functional theory in a plane-wave PAW code, using HSEsol, a hybrid of PBEsol with a quarter of exact exchange at short range, with spin. DFT starts from a learned potential's guess (PET-MAD or PET-OMat) where that lies near the starting structure, and from the starting structure too where the guess goes far. A few collinear magnetic orders are tried wherever a moment survives, and the relaxation keeps the starting symmetry unless such an order lowers it. All this is at 0 K, for perfectly ordered crystals, without zero-point energy, spin–orbit coupling, a Hubbard U or long-range dispersion forces. Here r²SCAN relaxes each crystal first and searches its magnetic orders. HSEsol then relaxes it again on a coarser k-mesh, and its energy is corrected to the usual mesh by the change that r²SCAN shows between the two. In HSE06, where we tested it, that leaves an error of about 2 meV per atom in an insulator, and up to 20 in a metal. Where both functionals give a crystal no moments and a gap of over 0.15 eV, and r²SCAN shows that the coarser mesh displaces its structure, that is corrected in the same way.", "caveats": ["HSEsol keeps HSE06's screening length, which HSE06's authors chose partly by its agreement with 13 solids' measured band gaps, and this crystal may have been among them."]}, "structure": {"cell": {"a": 12.201, "b": 5.647, "c": 7.004}, "sites": [["Ba", "4c", 0.1004, 0.25, 0.0773], ["Y", "4c", 0.2079, 0.25, 0.6202], ["Y", "4c", 0.4257, 0.25, 0.8995], ["Zn", "4c", 0.3497, 0.25, 0.3093], ["O", "4c", 0.3997, 0.25, 0.5744], ["O", "8d", 0.0657, 0.5028, 0.6657], ["O", "8d", 0.2248, 0.4984, 0.3581]], "relaxed_in": "HSEsol", "starting_structure": "a measured one from the Crystallography Open Database", "before_relaxation": {"space_group": "Pnma", "cell": {"a": 12.324, "b": 5.706, "c": 7.068}, "sites": [["Ba", "4c", 0.0996, 0.25, 0.0767], ["Y", "4c", 0.2063, 0.25, 0.622], ["Y", "4c", 0.4266, 0.25, 0.8956], ["Zn", "4c", 0.3495, 0.25, 0.3058], ["O", "4c", 0.394, 0.25, 0.575], ["O", "8d", 0.063, 0.513, 0.667], ["O", "8d", 0.243, 0.52, 0.355]]}}, "values": {"volume_Å3_per_atom": 13.4, "density_g_per_cm3": 6.34, "formation_energy_eV_per_atom": -3.095, "band_gap_eV": 4.68, "least_direct_gap_eV": 4.68, "magnetic_order": "none"}, "measured": ["Measured at an unlisted temperature: a = 12.324 Å, b = 5.706 Å and c = 7.068 Å (Michel and Raveau, Journal of Solid State Chemistry, 1983; COD 1001250). The relaxed volume is 2.9% smaller. In the measured cell, the relaxed fractional coordinates put every atom within 0.26 Å of its measured place."], "notes_on_the_results": {"notes": ["Relaxed BaY₂ZnO₅: space group Pnma, 36 atoms in the primitive cell, 13.40 Å³ per atom, 6.34 g/cm³", "Neighbours: Ba has 11 O at 2.67 to 3.24 Å and 1 Zn at 3.16 Å. Y1 and Y2 have 7 O at 2.27 to 2.36 Å and 1 Zn at 2.78 to 3.02 Å. Zn has 5 O (1 at 1.95, 2 at 2.01 and 2 at 2.10 Å) and 2 Y at 2.78 and 3.02 Å [ZnO₅ square pyramid]. O1 has 1 Zn at 1.95 Å, 2 Y at 2.30 and 2.36 Å and 3 Ba (1 at 2.67 and 2 at 2.82 Å). O2 and O3 have 1 Zn at 2.01 to 2.10 Å, 3 Y at 2.27 to 2.34 Å and 2 Ba at 2.85 to 3.24 Å. The shortest Y–Y distance is 3.30 Å, Ba–Y 3.46 Å and Ba–Ba 3.89 Å.", "DFT ends in this structure both from the starting structure and from a learned potential's guess.", "Formation energy: −3.095 eV per atom, from bcc Ba (space group Im-3m), hcp Y (space group P6_3/mmc, ferromagnetic in the lowest state that our search found in HSEsol, unlike the real metal), hcp Zn (space group P6_3/mmc) and O₂ molecules.", "Magnetism: no moments.", "r²SCAN had relaxed the crystal to 13.83 Å³ per atom.", "Band gap (HSEsol): 4.68 eV, direct, at Γ. On this structure r²SCAN's gap is 3.70 eV, and direct."]}, "run_times": {"this_calculation": ["The learned potential PET-MAD, first guess at the structure, which DFT may not use (36 atoms): 11 s on 4 vCPUs (Intel Xeon).", "r²SCAN single point, 4 runs (36 atoms): from 12 s (80 k-points) to 22 s (24 k-points, spin-polarised) on 16 vCPUs, summing to 75 s.", "r²SCAN single point (36 atoms, 8 k-points): 8 s on 4 vCPUs (AMD EPYC).", "r²SCAN relaxation, 2 runs (36 atoms): 10 s (18 k-points, 6 steps) and 20 s (24 k-points, 5 steps) on 16 vCPUs.", "HSEsol relaxation (36 atoms, 8 k-points, 6 steps): 4.7 min on 16 vCPUs (AMD EPYC).", "r²SCAN single point with band energies (36 atoms, 24 k-points, bands at 60 k-points): 19 s on 16 vCPUs (Intel Xeon).", "r²SCAN single point with band energies (36 atoms, 24 k-points, bands at 4 k-points): 14 s on 4 vCPUs (AMD EPYC).", "HSEsol single point with band energies (36 atoms, 18 k-points, bands at 1 k-point): 2.4 min on 16 vCPUs (Intel Xeon).", "Together these used 2.5 vCPU-hours."]}}